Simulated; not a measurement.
{"formula": "In2Se3", "space_group": "P-3m1", "property": "surface energy and band edges", "of": {"face": "(1 0 -1 2)", "termination": "Se, with In at 1.70 Å, Se at 2.78 Å, Se at 3.71 Å, In at 4.49 Å and Se at 5.57 Å beneath it as cut"}, "method": {"name": "r²SCAN+rVV10 on a slab", "program": "dft"}, "notes": ["The cut isn't flat, but goes round some atoms.", "The cut breaks 8.6 In–Se (2.64 to 2.94 Å) bonds per nm², for the two new faces together.", "The slab is bare and stoichiometric. A learned potential (PET-OMat) chose its cut and starting positions, from which r²SCAN+rVV10 relaxed it, with its middle held.", "The remaining notes are on the crystal's structure and ground state.", "A real form can lie above another if it is made at high pressure or temperature. DFT can also misrank two forms, as r²SCAN puts rutile above anatase, and hcp Co above bcc."], "caution": "Some of these results are doubtful; see the notes after them.", "structure": {"cell": {"a": 3.955, "c": 9.548}, "sites": [["In", "2d", "1/3", "2/3", 0.1947], ["Se", "1a", 0, 0, 0], ["Se", "2d", "1/3", "2/3", 0.6661]], "relaxed_in": "r²SCAN+rVV10", "starting_structure": "a calculated one from the Materials Project", "slab": {"atoms": 40, "thickness_A": 22.3, "surface_cell": {"a": 3.96, "b": 11.75, "gamma": 90.0}}}, "values": {"surface_energy_J_per_m2": null, "ionisation_energy_eV": null, "electron_affinity_eV": null}, "ground_state": {"method": "r²SCAN+rVV10", "program": "dft", "energy_above_hull_meV_per_atom": 20, "magnetic_order": "none"}, "notes_on_the_results": {"notes": ["More than 3.5 Å below the face, neighbouring atoms move 0.6 Å against each other as the slab relaxes, so it may no longer be a piece of this crystal. So its figures are unreliable, and none is given as a value.", "The remaining notes are on the crystal's structure and ground state.", "The crystal lies 20 meV per atom above another structure of this formula, one built by analogy with a form of In₂S₃, in space group I4_1/amd.", "In r²SCAN+rVV10, a gap as narrow as this crystal's is often half the real one, or less."], "on_the_method": {"known_error": "None applies, since it gives no value."}}, "run_times": {"this_property": ["The learned potential PET-OMat, first guess at the structure, which DFT may not use (5 atoms): 9 s on 4 vCPUs (AMD EPYC).", "The learned potential PET-OMat, screening and relaxations of candidate slabs, 4 runs (at most 128 atoms): from 59 s (1 face) to 2.1 min (13 faces) on 16 vCPUs, summing to 5.4 min.", "r²SCAN+rVV10 relaxation in a fixed cell, 12 runs (cell with vacuum): from 1.8 min (25 atoms, 18 k-points, 4 steps) to 78 min (70 atoms, 9 k-points, 19 steps) on 16 vCPUs (AMD EPYC), summing to 3.4 h.", "r²SCAN+rVV10 single point, 14 runs (cell with vacuum): from 32 s (25 atoms, 24 k-points) to 4.0 min (70 atoms, 12 k-points) on 16 vCPUs, summing to 21 min.", "r²SCAN+rVV10 single point, 4 runs: from 15 s (5 atoms, 312 k-points) to 24 s (10 atoms, 120 k-points) on 4 vCPUs (AMD EPYC), summing to 72 s.", "r²SCAN+rVV10 single point with band energies, 6 runs (cell with vacuum): from 54 s (35 atoms, 24 k-points, bands at 21 k-points) to 9.3 min (70 atoms, 12 k-points, bands at 17 k-points) on 16 vCPUs (AMD EPYC), summing to 20 min.", "r²SCAN+rVV10 single point with band energies (5 atoms, 144 k-points, bands at 1 k-point): 5 s on 4 vCPUs (AMD EPYC).", "HSE06 single point with band energies (5 atoms, 144 k-points, bands at 1 k-point): 25 s on 16 vCPUs (AMD EPYC).", "HSE06 single point, 2 runs (10 k-points, cell with vacuum): 8.0 min (25 atoms) and 26 min (30 atoms) on 16 vCPUs (AMD EPYC).", "Together these used 76 vCPU-hours.", "These runs were for 6 cuts of its faces together."]}}